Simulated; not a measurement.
{"formula": "Sc2FeSnSi", "space_group": "C2/m", "property": "relaxed structure and formation energy", "method": {"name": "r²SCAN", "program": "dft", "known_error": "On magnetic metals in our tests, it missed measured formation enthalpies by 0.08 eV per atom and volumes by 2% on average. Its competing phases and elements may have used any of our builds. Put on one zero, their energies agreed within 0.13 meV per atom in nine of ten, but about one magnetic run in fifty ended in another state."}, "notes": ["A learned potential took the relaxation's first steps, and DFT finished it. No distortion of lower symmetry was looked for, except any that an order of spins or orbitals brings, so the crystal may be unstable against one.", "The values with spin–orbit coupling rest on a further run, with no atom moved and the spins started along c. All the others leave it out.", "The hull is built from a list of measured and predicted phases of these elements, in the same method. Most of those were relaxed by a learned potential and then loosely by DFT, which in a few left the potential's cell as it was.", "In our tests the cohesive energies of 22 transition metals missed by 0.4 eV per atom on average, and a compound carries its elements' errors in proportion.", "The states at the Fermi level are averaged over about 0.1 eV.", "A label such as Sc1 counts that element's sites, in the structure's order.", "Our list of phases has no other structure of this formula, so none was compared.", "r²SCAN puts the magnetic metals Cr, Fe and Co too low in energy beside many of their compounds, so one that has been made can seem unstable, most of all where that element is among its competing phases. In our tests, the formation energies of CoSb, Co₂P, Zr₂Co, HfCo₂, FeGe, FeSi and Cr₃Si lay about 0.1 to 0.2 eV per atom above measured ones, but those of Pt's alloys with Cr or Fe (CrPt₃, FePt, FePt₃ and Fe₃Pt) lay about as far below. r²SCAN puts grey tin, the reference for Sn, about 0.1 eV per atom too far below white tin, the metal (against the real difference in Mehl et al., arXiv:2010.07168). So a metal's formation energy can be about 0.1 eV too high for each Sn atom, as our fit to measured intermetallics also finds, with a wide scatter. That changes its energy above the hull only where elemental Sn is a competing phase.", "r²SCAN can give a metal moments that are too large, or that the real one lacks, and can choose the wrong order."], "caution": "Some of these results are doubtful; see the notes after them.", "structure": {"cell": {"a": 10.297, "b": 4.08, "c": 10.082, "beta": 118.45}, "sites": [["Sc", "4i", 0.0022, 0, 0.3457], ["Sc", "4i", 0.1873, 0, 0.1283], ["Fe", "4i", 0.2667, 0, 0.6187], ["Sn", "4i", 0.473, 0, 0.1274], ["Si", "4i", 0.3564, 0, 0.4369]], "relaxed_in": "r²SCAN", "before_relaxation": {"source": "a calculated one from the Open Quantum Materials Database", "space_group": "C2/m", "cell": {"a": 10.221, "b": 4.068, "c": 10.018, "beta": 118.55}, "sites": [["Sc", "4i", 0.0014, 0, 0.3476], ["Sc", "4i", 0.1878, 0, 0.1287], ["Fe", "4i", 0.2626, 0, 0.6149], ["Sn", "4i", 0.4763, 0, 0.1314], ["Si", "4i", 0.3517, 0, 0.4372]]}}, "values": {"formation_energy_eV_per_atom": -0.602, "energy_above_hull_meV_per_atom": 54, "cohesive_energy_eV_per_atom": 4.73, "band_gap_eV": 0.0, "states_at_fermi_level_per_eV_per_atom": 0.48, "unenhanced_sommerfeld_coefficient_mJ_per_K2_per_mol_of_atoms": 1.12, "density_g_per_cm3": 5.22, "volume_Å3_per_atom": 18.62, "magnetic_order": "antiferromagnetic", "kind_of_order_is_decided_in_this_method": true, "net_moment_μB_per_formula_unit": 0.0, "formation_energy_with_spin_orbit_eV_per_atom": -0.603, "band_gap_with_spin_orbit_eV": 0.0, "states_at_fermi_level_with_spin_orbit_per_eV_per_atom": 0.48, "dimensions_of_bonding": 3, "is_polar": false, "nearest_neighbours_Å": {"Fe–Si": 2.33, "Fe–Sn": 2.68, "Sc–Si": 2.75, "Sc–Fe": 2.8}, "neighbours": {"Sc1": "4 Fe (1 at 2.80, 1 at 2.96 and 2 at 3.02 Å), 4 Si (2 at 2.84 and 2 at 2.93 Å), 2 Sn at 2.91 Å and 4 Sc (1 at 3.13, 1 at 3.52 and 2 at 3.57 Å) [1 more Si at 3.31 Å]", "Sc2": "1 Si at 2.75 Å, 5 Sn (1 at 2.95, 2 at 3.00 and 2 at 3.08 Å), 2 Fe at 3.12 Å and 4 Sc (1 at 3.47, 1 at 3.52 and 2 at 3.57 Å)", "Fe": "3 Si (2 at 2.33 and 1 at 2.41 Å), 1 Sn at 2.68 Å, 6 Sc at 2.80 to 3.12 Å and 2 Fe at 3.04 Å", "Sn": "1 Fe at 2.68 Å, 1 Sn at 2.88 Å and 7 Sc at 2.91 to 3.08 Å", "Si": "3 Fe (2 at 2.33 and 1 at 2.41 Å), 1 Si at 2.60 Å and 5 Sc (1 at 2.75, 2 at 2.84 and 2 at 2.93 Å)"}, "shortest_distances_of_other_pairs_Å": {"Sn–Si": 3.84}, "lowest_mixture_of_other_formulas": [{"formula": "ScFe2Si2", "space_group": "Pbcm", "share_of_atoms": 0.5, "formation_energy_eV_per_atom": -0.567, "structure_is_from": "the Materials Project"}, {"formula": "Sc5Sn3", "space_group": "P6_3/mcm", "share_of_atoms": 0.343, "formation_energy_eV_per_atom": -0.753, "structure_is_from": "the Materials Project"}, {"formula": "Sc6Sn5", "space_group": "Ibam", "share_of_atoms": 0.157, "formation_energy_eV_per_atom": -0.729, "structure_is_from": "the Materials Project"}], "energy_above_that_mixture_meV_per_atom": 54}, "notes_on_the_results": {"notes": ["The formation energy is relative to hcp Sc (ferromagnetic in r²SCAN, unlike the real metal; the moments lower that metal by about 40 meV per Sc atom), ferromagnetic bcc Fe, grey Sn and diamond Si.", "In its magnetic order, a distortion strains the crystal by up to 0.4% and shifts atoms by up to 0.03 Å, which is averaged out in the structure that is given."]}, "run_times": {"relaxation_and_ground_state": ["The learned potential PET-OMat, first guess at the structure, which DFT may not use (10 atoms): 10 s on 4 vCPUs (AMD EPYC).", "r²SCAN single point, 2 runs (10 atoms): 15 s (200 k-points, light settings) and 21 s (64 k-points, spin-polarised) on 4 vCPUs (AMD EPYC).", "r²SCAN single point, 34 runs (spin-polarised): from 8 s (10 atoms, 200 k-points, light settings) to 1.9 min (40 atoms, 140 k-points) on 16 vCPUs (AMD EPYC), summing to 15 min.", "r²SCAN relaxation, 6 runs: from 16 s (10 atoms, 225 k-points, 7 steps) to 1.9 min (40 atoms, 64 k-points, spin-polarised, 7 steps) on 16 vCPUs (AMD EPYC), summing to 7.0 min.", "r²SCAN single point with band energies (20 atoms, 270 k-points, bands at 328 k-points, spin-polarised): 1.9 min on 16 vCPUs (AMD EPYC).", "r²SCAN single point with density of states (20 atoms, 72 k-points, 576-point k-mesh for the density of states, spin-polarised): 50 s on 16 vCPUs (AMD EPYC).", "r²SCAN+SOC single point with density of states (20 atoms, 72 k-points, 576-point k-mesh for the density of states): 4.6 min on 16 vCPUs (AMD EPYC).", "Together these used 7.8 vCPU-hours."]}}